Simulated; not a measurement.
{"formula": "Li4CePu3S8", "space_group": "R-3m", "property": "effective masses", "method": {"name": "r²SCAN without spin–orbit coupling or phonons, as the bare bands' conductivity masses, averaged over each edge's carriers at 300 K", "program": "The DFT code and BoltzTraP2 26.3.1"}, "notes": ["A carrier's mass is the harmonic mean over directions.", "The distance to the next band is the least at one k-point, among the states within 0.1 eV of the edge.", "The moments are held in their order, which a real crystal may have lost at 300 K. Another order, even of nearly the same energy, can halve or double a heavy mass.", "Values are capped at 50 mₑ. A heavier mass is only rough, and the interpolation's noise can make it far too light.", "The calculated cell is nearly 8 copies of a smaller one. That folds the bands, so the next band can be the same one, brought from another wavevector.", "In reality an actinide's 5f bands are much changed by spin–orbit coupling and by correlation, which are left out, so the figures for any edge that is made of them are only a rough guide.", "The remaining notes are on the crystal's structure and ground state.", "r²SCAN leaves the 4f electron of trivalent Ce at the Fermi level, which can make an insulator a metal. A partly filled 4f shell has several states in r²SCAN, and a calculation can end in one that is up to 0.1 eV per atom above the lowest.", "A partly filled 5f shell has several states in r²SCAN, and a calculation can end in one that is up to 0.1 eV per atom above the lowest, with another gap and another ranking of the magnetic orders.", "r²SCAN puts the filled 5f levels of plutonium too high and the empty ones too low, so the real gap may be much wider than r²SCAN's.", "r²SCAN can choose the wrong magnetic order, or give one to a crystal that really has none."], "caution": "Some of these results are doubtful; see the notes after them.", "structure": {"cell": {"a": 8.08, "c": 18.485}, "sites": [["Li", "3a", 0, 0, 0], ["Li", "9e", 0.5, 0, 0], ["Ce", "3b", 0, 0, 0.5], ["Pu", "9d", 0.5, 0, 0.5], ["S", "6c", 0, 0, 0.2498], ["S", "18h", 0.1652, 0.8348, 0.082]], "relaxed_in": "r²SCAN", "starting_structure": "a calculated one from the Alexandria database"}, "values": {"electron_mass_mₑ": 14, "electron_masses_by_direction_mₑ": {"in the ab plane": 9.1, "along c": "over 50"}, "electron_density_of_states_mass_mₑ": 17, "effective_density_of_conduction_states_at_300_K_per_cm3": 1.7e+21, "distance_to_the_next_conduction_band_of_its_spin_eV": 0.0, "hole_mass_mₑ": "over 50", "hole_masses_by_direction_mₑ": {"in the ab plane": "over 50", "along c": "over 50"}, "hole_density_of_states_mass_mₑ": 15, "effective_density_of_valence_states_at_300_K_per_cm3": 1.5e+21, "distance_to_the_next_valence_band_of_its_spin_eV": 0.45}, "ground_state": {"method": "r²SCAN", "program": "dft", "energy_above_hull_meV_per_atom": 16, "magnetic_order": "antiferromagnetic"}, "notes_on_the_results": {"notes": ["Electrons: 9.10 mₑ in the ab plane and 490 along c, with a harmonic mean of 13.5. Their density-of-states mass, with all bands and valleys, is 16.6 mₑ. At the edge's own wavevector, the next band of its spin lies 0.03 eV higher. Among the states within 0.1 eV of the edge, that vertical distance falls to zero.", "Holes: 140 mₑ in the ab plane and 2700 along c, with a harmonic mean of 200. Their density-of-states mass, with all bands and valleys, is 15.2 mₑ. At the edge's own wavevector, the next band of its spin lies 0.45 eV lower. Among the states within 0.1 eV of the edge, that vertical distance is no smaller.", "The gap of these bands, 0.35 eV, is well under HSE06's, 2.32, so their edges may be other states than the real ones, or have other shapes.", "The conduction band may be cerium's 4f, which r²SCAN misplaces.", "The remaining notes are on the crystal's structure and ground state.", "The ground state's moments on plutonium are the spins alone, without the orbital moments that spin–orbit coupling brings. The real moments on plutonium, and their order, may be quite different, or they may vanish."], "on_the_method": {"known_error": "We have no test on magnets or on bands as narrow as its electrons' and holes', whose masses depend strongly on the functional, and whose real carriers often hop as small polarons."}}, "run_times": {"this_property": ["r²SCAN single point with band energies, 7 runs (32 atoms, 64 k-points, spin-polarised): from 2.5 min (bands at 160 k-points) to 5.9 min (bands at 117 k-points) on 16 vCPUs, summing to 32 min.", "BoltzTraP2, band interpolation and Boltzmann transport (32 atoms, 24 bands, 215 irreducible k-points): 7 s on 4 vCPUs (AMD EPYC).", "Together these used 8.5 vCPU-hours."]}}